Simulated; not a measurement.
{"formula": "CaMnCl6", "space_group": "C2", "property": "magnetic ordering temperature, exchange couplings and magnons", "method": {"name": "r²SCAN+U+rVV10 (U = 1.7 eV on Mn) fit to collinear orders' energies, with a classical Monte Carlo", "program": "The DFT code and UppASD 6.0.2", "known_error": "On oxides and fluorides with a U it was mostly too low, and came within a quarter of the measured ordering temperature for 7 of 9 in our first test but only 1 of 11 in a second, where it gave 0.1 to 2 times the measured one, and it was far too high for a ferromagnetic iodide."}, "notes": ["These values belong to the calculated collinear order, which may well not be the real one, and another order would have others.", "The couplings are from the energies of collinear orders, with the relaxed crystal held. 16 runs were made, in cells of up to 32 atoms. The k-meshes have 12 to 24 points.", "The Curie–Weiss temperature is much rougher than an ordering temperature, and can have the wrong sign where couplings compete.", "A coupling's neighbours are the number of such pairs that an atom of its first site has, on average.", "With the same couplings, quantum spins S would have mean-field and Curie–Weiss temperatures (S + 1)/S times as large as these classical ones.", "With a U the couplings and magnons may still be too strong. Classical spins order too low, which can hide that in the temperature.", "The remaining notes are on the crystal's structure and ground state.", "In our tests on five chlorides and bromides, the gap in r²SCAN with a U was up to 1.5 eV too narrow.", "r²SCAN+U+rVV10 can choose the wrong magnetic order, or give one to a crystal that really has none."], "caution": "Some of these results are doubtful; see the notes after them.", "structure": {"cell": {"a": 6.483, "b": 11.248, "c": 6.075, "beta": 111.13}, "sites": [["Ca", "2a", 0, 0, 0], ["Mn", "2a", 0, 0.3314, 0], ["Cl", "4c", 0.2242, 0.1899, 0.2448], ["Cl", "4c", 0.2183, 0.4767, 0.2406], ["Cl", "4c", 0.2138, 0.3274, 0.7722]], "relaxed_in": "r²SCAN+U+rVV10 (U = 1.7 eV on Mn)", "starting_structure": "a guess, made by putting other elements into another crystal's structure, and relaxing or resizing it with learned potentials"}, "values": {"curie_temperature_K": null, "mean_field_temperature_K": null, "curie_weiss_temperature_K": 6.8, "model_keeps_the_order": null, "magnon_bandwidth_meV": null, "mean_spins_with_what_they_induce_μB": {"Mn": 3.0}, "chief_couplings": [{"pair": "Mn–Mn", "distance_Å": 6.08, "neighbours": 2, "J_meV": 0.55}, {"pair": "Mn–Mn", "distance_Å": 6.49, "neighbours": 4, "J_meV": 0.2}, {"pair": "Mn–Mn", "distance_Å": 6.49, "neighbours": 2, "J_meV": 0.11}, {"pair": "Mn–Mn", "distance_Å": 7.11, "neighbours": 2, "J_meV": -0.22}, {"pair": "Mn–Mn", "distance_Å": 8.05, "neighbours": 4, "J_meV": 0.02}]}, "ground_state": {"method": "r²SCAN+U+rVV10", "program": "dft", "energy_above_hull_meV_per_atom": 42, "magnetic_order": "ferromagnetic", "kind_of_order_is_decided_in_this_method": false}, "notes_on_the_results": {"notes": ["They are fitted to E = −Σ J e·e over pairs of unit vectors, so a positive J favours parallel spins. There are 5 couplings, out to 8.1 Å, which take in those of longer bonds. The fit misses the energies by 0.02 meV per spin, where those energies span 1.8 meV per spin. So large a misfit could hide weak couplings that matter, so the results are rough.", "All of one atom's couplings add up to: Mn +1.75 meV.", "Cooled in UppASD, the model ends in a spiral with a period of about 29 Å, 0.03 meV per spin below this order. That gain is 2.9% of the cooled state's energy. In that state the Mn–Mn pairs at 6.49 Å that are parallel in this order have a mean cosine of +0.70, and the Mn–Mn pairs at 7.11 Å that are parallel in this order have a mean cosine of +0.08. The gain is under twice what the fit misses its own energies by, so it doesn't show which state is really lower.", "In a classical Monte Carlo (UppASD) the cooled state orders at 3.9 K, against 6.9 K in mean field. Since that state isn't the collinear order that was calculated, neither of its temperatures is given as a value.", "The remaining notes are on the crystal's structure and ground state.", "The magnetic order is undecided, since the lowest states are too close to rank with confidence.", "The gap depends on the order: in r²SCAN+U+rVV10 and on the same k-points, another state, with opposed spins and no net moment, has a gap that is 0.20 eV wider."]}, "run_times": {"this_property": ["r²SCAN+U+rVV10 single point, 6 runs (16 atoms, 24 k-points, spin-polarised): 22 to 28 s each on 4 vCPUs (Intel Xeon), summing to 2.5 min.", "r²SCAN+U+rVV10 single point, 10 runs (spin-polarised): from 9 s (16 atoms, 24 k-points) to 26 s (32 atoms, 12 k-points) on 16 vCPUs (Intel Xeon), summing to 2.7 min.", "UppASD, classical Heisenberg Monte Carlo temperature scan with the model's ground state (1 spin and 7 couplings per cell, supercells of some thousands of spins): 12 s on 16 vCPUs (Intel Xeon).", "Together these used 56 vCPU-minutes."]}}